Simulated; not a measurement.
{"formula": "Mn2Co3Al", "space_group": "Cmmm", "property": "pair of antisites", "of": {"defect": "Al and Mn on each other's sites", "charge": 0}, "method": {"name": "r²SCAN supercell, relaxed in a fixed cell", "program": "dft", "known_error": "It wasn't checked against measurement; in our tests larger cells changed it by up to 0.52 eV, and may change it by more where the two atoms aren't neighbours or leave their sites."}, "notes": ["Two nearby atoms of unlike elements, from among Al, Co and Mn, were exchanged in a ferromagnetic supercell of 72 atoms that repeats every 10.2 Å, and all atoms were relaxed in the fixed cell.", "An element's sites are numbered in the order in which the structure lists them.", "The remaining notes are on the crystal's structure and ground state.", "r²SCAN puts the magnetic metals Cr, Fe and Co too low in energy beside many of their compounds, so one that has been made can seem unstable, most of all where that element is among its competing phases.", "r²SCAN can give a metal moments that are too large, or that the real one lacks, and can choose the wrong order."], "structure": {"cell": {"a": 3.992, "b": 11.992, "c": 2.856}, "sites": [["Mn", "4i", 0, 0.3348, 0], ["Co", "2c", 0.5, 0, 0.5], ["Co", "4j", 0, 0.1685, 0.5], ["Al", "2a", 0, 0, 0]], "relaxed_in": "r²SCAN", "starting_structure": "a calculated one from the Alexandria database"}, "values": {"energy_to_exchange_two_nearby_atoms_eV": 0.15}, "ground_state": {"method": "r²SCAN", "program": "dft", "energy_above_hull_meV_per_atom": 36, "magnetic_order": "ferromagnetic"}, "notes_on_the_results": {"notes": ["The cheapest pair is Al–Mn (2.81 Å), whose exchange takes 0.15 eV.", "The mean distance to the atoms that were nearest to each site goes from 2.46 to 2.46 Å with Mn on Al's site (8 Co) and from 2.45 to 2.47 Å with Al on Mn's site (8 Co).", "The exchanged atoms' moments: Mn +3.0 μB, against +3.0 on its own site. Each is counted in a sphere whose size follows the atom's shortest bond, so part of a change can come from that.", "A learned potential (PET-OMat) gave DFT its first guess, and found no other low minimum by pushing the atoms around this pair, leaving aside any in which it goes back. Further pairs were relaxed only with that potential, which puts Co2–Mn (2.45 Å), Co1–Mn (2.44 Å), Al–Co2 (2.47 Å) and Al–Co1 (2.45 Å) higher, though it can misrank them."]}, "run_times": {"this_property": ["The learned potential PET-OMat, relaxations of a supercell with an antisite pair (72 atoms, 5 defect positions): 25 s on 16 vCPUs (Intel Xeon).", "r²SCAN relaxation in a fixed cell, 2 runs (72 atoms, 3×3×3 k-mesh, spin-polarised): 2.6 min (3 steps) and 3.0 min (4 steps) on 16 vCPUs (Intel Xeon).", "r²SCAN single point (72 atoms, 3×3×3 k-mesh, spin-polarised): 7 s on one H100 GPU.", "r²SCAN single point (72 atoms, 192 k-points, spin-polarised): 8.8 min on 16 vCPUs (AMD EPYC).", "r²SCAN single point (6 atoms, 2,304 k-points, spin-polarised): 12 s on 16 vCPUs (AMD EPYC).", "r²SCAN single point (6 atoms, 324 k-points, spin-polarised): 14 s on 4 vCPUs (Intel Xeon 6975P-C).", "Together these used 4.0 vCPU-hours and 7 s of an H100.", "Its runs, timed or not, include those on the perfect crystal."]}}